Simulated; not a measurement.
{"formula": "CsLiB2Br8", "space_group": "R-3", "property": "refractive index and optical absorption", "method": {"name": "r²SCAN+rVV10 by independent particles, moved to HSE06's gap, without excitons, local fields, phonons or spin–orbit coupling", "program": "dft", "known_error": "In our tests on 54 crystals with direct gaps over 1.2 eV, it missed the refractive index measured below the gap by 3% on average, while Abbe numbers were about a quarter too high, and absorption near the edge was often only half the measured."}, "notes": ["The onsets rest on HSE06's gap, which is too narrow in such halides, and leave out excitons, which lower a real edge and so take back part of that error. In our tests on five, that gap lay from 1.5 eV under the measured edge of absorption to 0.3 above it.", "Coordinates of k are in the reciprocal axes of the conventional cell.", "The remaining notes are on the crystal's structure and ground state.", "The gap of a halide in r²SCAN+rVV10 is typically 25 to 35% too narrow, by our tests."], "caution": "Some of these results are doubtful; see the notes after them.", "values": {"refractive_index_at_long_wavelengths": 1.83, "electronic_permittivity": 3.34, "refractive_index_at_589_nm": 1.86, "refractive_index_at_589_nm_by_polarisation": {"across c": 1.86, "along c": 1.85}, "birefringence_at_long_wavelengths": 0.009, "birefringence_at_589_nm": 0.009, "abbe_number": 39, "onset_of_direct_absorption_at_1_per_μm_eV": 6.04, "onset_above_band_gap_eV": 0.03, "onset_of_direct_absorption_at_10_per_μm_eV": 6.37, "direct_absorption_at_589_nm_per_μm": 0, "efficiency_of_an_ideal_solar_cell_0.5_μm_thick_by_direct_absorption_percent": 0.0}, "structure": {"cell": {"a": 6.397, "c": 27.923}, "sites": [["Cs", "3a", 0, 0, 0], ["Li", "3b", 0, 0, 0.5], ["B", "6c", 0, 0, 0.2483], ["Br", "6c", 0, 0, 0.3206], ["Br", "18f", -0.001, 0.3007, 0.2252]], "relaxed_in": "r²SCAN+rVV10", "starting_structure": "a calculated one from the Alexandria database"}, "ground_state": {"method": "r²SCAN+rVV10", "program": "dft", "energy_above_hull_meV_per_atom": 15, "magnetic_order": "none"}, "notes_on_the_results": {"notes": ["Every transition is moved up by 0.86 eV, which makes the least direct gap 6.03 eV, as in HSE06. That is also its band gap, to within 0.02 eV.", "The transition across r²SCAN+rVV10's least direct gap, at a point near k = (0.67, −0.38, 0.58), is weak: its Kane energy 2|p|²/m is 0.15 eV, as a mean over polarisations (0.07 across c and 0.30 along c). The first transition at that point whose mean Kane energy is 1 eV or more lies 0.97 eV higher.", "The polarisations' onsets lie close together: their spread, from where one reaches 1 per μm to where all do, is 0.04 eV.", "Up to 13 eV, the mean ε₂, smoothed by 0.1 eV, has peaks of 5.0 at 8.4 eV, 6.1 at 9.7 eV and 5.4 at 10.7 eV.", "Spin–orbit coupling, which is left out, narrows the least direct gap by 0.06 eV, and may move the onsets by as much."]}, "run_times": {"this_property": ["HSE06 single point with band energies (12 atoms, 25 k-points, bands at 7 k-points): 17 s on 16 vCPUs (Intel Xeon).", "r²SCAN+rVV10 single point with independent-particle optics (12 atoms, 49 k-points, 97 bands, k·p interpolation between the k-points): 42 s on 4 vCPUs (Intel Xeon).", "r²SCAN+rVV10 single point with independent-particle optics (12 atoms, 49 k-points, 1 k-point for the optics, 33 empty bands): 34 s on 4 vCPUs (Intel Xeon).", "Together these used 9.6 vCPU-minutes."]}}